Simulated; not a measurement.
{"material": "amorphous SiO₂/largely crystalline HfO₂ with an oxide layer of 50% Be and 50% Ti", "family": "dipole layers between amorphous silica and largely crystalline hafnia", "design": {"dopant": "Ti", "codopant": "Be", "share": 50}, "added_cations_1e14_per_cm2": {"Be": 3.63, "Ti": 3.63}, "method": "Learned potentials made this structure. NEP89 quenched the two films, and PET-MAD relaxed them, and then, with every mass set to 25 u, melted the middle of the stack at 5000 K, held it at 3200 K for 4.5 ps, cooled it to 1400 K in 9 ps and then to 100 K, and relaxed it. r²SCAN at 500 eV (PAW, Γ point, dipole correction) then relaxed it for up to 12 steps, towards 0.12 eV/Å. Atoms tagged 0 stayed where the potentials put them, and those tagged 2 moved as one body. The undoped stacks' and crystalline oxides' values were calculated beforehand in the DFT code, with the same PAW files. A threshold shift is the vacuum step of a blank, which is the same stack with a layer of HfO₂, less this stack's.", "check_against_measurements": "This method missed its check: for six elements, differences between mean shifts were 0.32 V off, where 0.25 was allowed and predicting no change gives 0.44. That supports a large change's direction, and not its size. The other quantities are unchecked. No measured shift was compared for Be. Measured with Ti alone, in other stacks: about +0.25 V for 1 nm of its oxide (Maeng et al., Applied Physics Letters 96, 082905, 2010).", "limits": "There is no silicon channel, gate metal or fixed charge, and the layer was put at the interface by hand. The potentials have no explicit long-range electrostatics. PET-MAD's energies favour large dipoles more than r²SCAN's do, so it probably exaggerates differences between layers. The slab's free faces can set its gap. The melt's height is fixed by an assumed volume for each oxide, which the added thickness mostly repeats.", "note": "This is one small glass. Its step scatters from glass to glass by 0.6 to 1.2 V, depending on the layer, so only the mean of many is a prediction. A state's shares are as the DFT code divides it among the atoms, and another division would give other shares.", "zero_of_the_shifts": "The blank only adds HfO₂ to HfO₂, which should shift nothing, yet its vacuum step lies 0.26 ± 0.05 V from that of the stack with no layer, for an unknown cause. So the zero of these shifts is unsure by about that much, and those from the blank were mostly more negative than the measured ones.", "threshold_shift_of_all_cells_V": {"mean": 0.081, "standard_error": 0.068, "cells": 128, "mean_from_the_stack_with_no_layer": 0.345}, "r2SCAN": {"vacuum_step_hafnia_less_silica_eV": -3.056, "slab_gap_eV": 2.694, "highest_filled_state_shares": {"O": 0.96, "Si": 0.03, "Hf": 0.0, "Be": 0.0, "Ti": 0.01}, "lowest_empty_state_shares": {"O": 0.19, "Si": 0.0, "Hf": 0.05, "Be": 0.0, "Ti": 0.76}, "threshold_shift_V": 1.376, "largest_force_left_eV_per_angstrom": 0.072, "dopants": {"Be": {"effective_coordination_number": 2.86, "oxygen_bond_angstrom": 1.54, "share_of_its_oxygens_on_Si": 0.36, "share_of_its_oxygens_on_Hf": 0.55}, "Ti": {"effective_coordination_number": 4.23, "oxygen_bond_angstrom": 1.875, "share_of_its_oxygens_on_Si": 0.35, "share_of_its_oxygens_on_Hf": 0.53}}, "Si_O_Si_bridges": 40, "oxygens_on_one_Si": 16, "O_O_bonds": 0}, "structure_from_the_learned_potentials": {"cell_angstrom": [10.5, 10.5, 28.0], "elements": "O O Si O O Si O Si Si O O O Si O O O O O O O O O O Si O O O O O Si Si O Si Si O O O O Si O O O O Si Si O Si Si Si O O Si Si O Si O O O Si O O O Si O Si O O Si O O O Si O O Hf O O O Hf O Hf O O O O O O Hf O O Hf O O O O O Hf O Hf O Hf O Hf O Hf Hf O Hf Hf Hf O Hf O O Hf O O Hf O Hf O Hf O O O O O O O O Hf Hf O Hf O O O O Hf O Hf O O O Be O O O O Be O O Ti Be O Ti Ti O Be O Ti O O O", "tags": "10111001000001111011110001100110010111100010001010000010110100100001101012122121121112211211112112221122221222212121212211221221111211122221121211111111111111111111", "positions_angstrom": [[6.464, 6.84, 10.882], [4.267, 9.809, 8.673], [9.459, 2.105, 10.541], [9.861, 5.078, 13.499], [9.303, 0.617, 11.219], [1.011, 0.326, 6.625], [6.202, 9.382, 6.752], [9.268, 0.668, 18.349], [4.406, 6.244, 7.094], [1.91, 1.123, 5.524], [3.037, 5.492, 7.485], [6.726, 3.792, 5.064], [10.164, 8.204, 6.512], [1.01, 6.581, 10.072], [2.094, 8.744, 15.115], [8.895, 3.229, 11.538], [9.1, 9.376, 13.401], [7.624, 4.59, 7.483], [2.5, 1.424, 13.124], [8.744, 9.829, 17.564], [5.011, 4.95, 11.962], [0.601, 2.194, 10.34], [8.337, 10.475, 7.743], [10.288, 6.881, 9.054], [7.386, 8.302, 8.791], [1.706, 4.098, 9.134], [7.708, 9.051, 11.233], [5.408, 3.419, 7.346], [9.9, 5.67, 8.048], [5.834, 1.244, 12.932], [5.103, 6.563, 11.738], [10.489, 1.35, 7.331], [3.357, 1.663, 6.05], [1.759, 3.351, 10.545], [8.288, 2.269, 6.411], [1.19, 4.177, 11.783], [3.399, 3.219, 10.73], [3.389, 6.035, 17.25], [7.644, 7.774, 10.28], [9.252, 4.658, 5.56], [2.946, 2.609, 7.332], [0.332, 9.541, 5.899], [5.581, 2.366, 11.829], [2.288, 4.052, 7.66], [7.985, 3.82, 6.092], [8.599, 2.178, 9.047], [4.95, 3.615, 11.045], [4.647, 9.438, 7.131], [2.746, 10.02, 9.262], [0.233, 6.815, 5.878], [1.908, 10.267, 7.85], [6.268, 4.406, 8.336], [8.918, 1.454, 7.649], [4.84, 5.424, 5.728], [1.039, 4.966, 13.173], [10.433, 8.205, 8.127], [2.663, 9.234, 12.603], [6.018, 3.824, 9.812], [7.622, 9.087, 7.406], [9.048, 6.988, 10.146], [4.16, 0.255, 6.278], [5.475, 5.844, 8.303], [8.418, 10.147, 12.172], [4.175, 7.852, 6.884], [10.364, 5.351, 6.516], [8.543, 8.26, 6.353], [1.026, 4.237, 6.659], [3.101, 0.259, 12.16], [2.01, 8.835, 10.024], [4.233, 2.712, 5.134], [2.985, 0.546, 10.558], [5.255, 3.833, 5.75], [3.357, 2.62, 16.842], [6.706, 0.735, 22.875], [7.076, 2.499, 18.877], [6.709, 4.235, 22.885], [1.455, 0.733, 22.876], [8.079, 0.676, 19.481], [2.75, 9.476, 22.507], [0.476, 5.966, 17.379], [7.147, 6.031, 18.836], [9.476, 2.483, 21.116], [7.264, 0.578, 12.807], [3.761, 6.945, 10.902], [8.308, 3.936, 15.953], [9.148, 7.735, 22.928], [6.754, 5.982, 20.924], [4.529, 4.335, 17.41], [2.858, 0.67, 18.49], [6.751, 9.485, 20.918], [1.9, 6.043, 18.739], [0.241, 0.686, 19.104], [5.669, 7.715, 19.261], [4.759, 7.938, 15.527], [6.755, 2.492, 20.922], [5.836, 6.143, 17.336], [9.698, 4.169, 17.562], [1.503, 5.979, 20.924], [2.753, 2.479, 22.509], [6.707, 7.736, 22.877], [6.924, 9.455, 18.858], [1.6, 3.966, 14.343], [8.002, 9.482, 22.502], [4.223, 9.478, 21.116], [0.089, 0.733, 21.402], [8.003, 2.481, 22.506], [5.602, 0.825, 19.214], [8.003, 5.982, 22.509], [2.752, 5.977, 22.511], [0.088, 7.732, 21.403], [3.896, 7.729, 22.934], [2.168, 2.125, 14.994], [3.901, 4.227, 22.936], [8.894, 2.125, 17.741], [5.337, 7.729, 21.406], [0.471, 7.754, 19.27], [4.225, 5.98, 21.123], [4.55, 0.862, 17.281], [1.454, 7.729, 22.879], [0.092, 4.232, 21.406], [8.19, 4.253, 18.992], [1.768, 9.46, 18.834], [9.147, 0.73, 22.927], [9.474, 9.483, 21.11], [3.06, 7.975, 18.616], [3.895, 0.724, 22.929], [1.505, 2.489, 20.922], [2.954, 4.22, 18.892], [8.534, 6.033, 17.144], [9.588, 7.611, 15.409], [8.561, 5.79, 14.986], [5.342, 4.232, 21.41], [5.657, 4.216, 19.169], [1.819, 2.61, 18.612], [0.405, 4.152, 19.291], [4.228, 2.482, 21.122], [1.501, 9.48, 20.92], [9.151, 4.23, 22.929], [5.337, 0.73, 21.404], [8.193, 7.786, 18.894], [9.751, 7.752, 17.461], [1.458, 4.232, 22.884], [0.795, 3.028, 17.013], [9.475, 5.982, 21.12], [1.136, 9.791, 15.763], [4.668, 0.108, 12.77], [5.848, 1.933, 14.401], [1.608, 6.455, 12.876], [5.02, 7.396, 13.126], [8.722, 4.137, 12.702], [0.942, 0.756, 15.454], [7.467, 4.437, 13.669], [2.088, 7.469, 11.267], [5.8, 7.413, 14.415], [5.968, 2.432, 17.163], [3.588, 9.107, 14.431], [6.646, 3.441, 15.044], [3.782, 0.223, 15.512], [8.66, 8.353, 14.379], [0.751, 9.199, 17.166], [4.628, 7.556, 17.419], [7.351, 7.315, 14.467], [5.294, 4.44, 15.508], [5.473, 9.473, 17.434]]}, "structure_after_r2SCAN": {"cell_angstrom": [10.5, 10.5, 28.0], "elements": "O O Si O O Si O Si Si O O O Si O O O O O O O O O O Si O O O O O Si Si O Si Si O O O O Si O O O O Si Si O Si Si Si O O Si Si O Si O O O Si O O O Si O Si O O Si O O O Si O O Hf O O O Hf O Hf O O O O O O Hf O O Hf O O O O O Hf O Hf O Hf O Hf O Hf Hf O Hf Hf Hf O Hf O O Hf O O Hf O Hf O Hf O O O O O O O O Hf Hf O Hf O O O O Hf O Hf O O O Be O O O O Be O O Ti Be O Ti Ti O Be O Ti O O O", "tags": "10111001000001111011110001100110010111100010001010000010110100100001101012122121121112211211112112221122221222212121212211221221111211122221121211111111111111111111", "positions_angstrom": [[6.533, 6.801, 10.815], [4.267, 9.809, 8.673], [9.585, 2.049, 10.428], [10.005, 5.157, 13.236], [9.461, 0.525, 11.019], [1.011, 0.326, 6.625], [6.202, 9.382, 6.752], [9.699, 0.608, 17.891], [4.406, 6.244, 7.094], [1.91, 1.123, 5.524], [3.037, 5.492, 7.485], [6.726, 3.792, 5.064], [10.164, 8.204, 6.512], [1.057, 6.563, 10.005], [2.239, 8.478, 14.777], [9.086, 3.169, 11.44], [9.14, 9.569, 13.337], [7.624, 4.59, 7.483], [2.734, 1.534, 12.953], [9.148, 9.77, 17.129], [4.872, 5.08, 11.827], [0.724, 2.125, 10.238], [8.337, 10.475, 7.743], [10.288, 6.881, 9.054], [7.386, 8.302, 8.791], [1.721, 4.13, 9.129], [7.721, 9.037, 11.25], [5.408, 3.419, 7.346], [9.9, 5.67, 8.048], [5.924, 1.247, 12.838], [5.086, 6.651, 11.508], [10.489, 1.35, 7.331], [3.357, 1.663, 6.05], [1.859, 3.287, 10.464], [8.288, 2.269, 6.411], [1.336, 4.127, 11.704], [3.502, 3.154, 10.605], [3.782, 5.928, 16.893], [7.686, 7.784, 10.261], [9.252, 4.658, 5.56], [2.946, 2.609, 7.332], [0.332, 9.541, 5.899], [5.574, 2.638, 12.12], [2.288, 4.052, 7.66], [7.985, 3.82, 6.092], [8.599, 2.178, 9.047], [4.973, 3.675, 11.033], [4.647, 9.438, 7.131], [2.745, 10.046, 9.22], [0.233, 6.815, 5.878], [1.908, 10.267, 7.85], [6.268, 4.406, 8.336], [8.918, 1.454, 7.649], [4.84, 5.424, 5.728], [1.186, 5.028, 13.007], [10.433, 8.205, 8.127], [2.77, 9.3, 12.432], [6.075, 3.812, 9.83], [7.622, 9.087, 7.406], [9.096, 7.006, 10.177], [4.16, 0.255, 6.278], [5.475, 5.844, 8.303], [8.497, 10.214, 12.024], [4.175, 7.852, 6.884], [10.364, 5.351, 6.516], [8.543, 8.26, 6.353], [1.026, 4.237, 6.659], [3.239, 0.315, 12.016], [1.908, 8.926, 9.986], [4.233, 2.712, 5.134], [3.02, 0.609, 10.444], [5.255, 3.833, 5.75], [3.708, 2.514, 16.384], [7.154, 0.664, 22.418], [7.496, 2.419, 18.433], [7.157, 4.164, 22.428], [1.902, 0.662, 22.418], [8.541, 0.617, 19.055], [3.198, 9.405, 22.049], [0.863, 5.885, 16.921], [7.552, 5.944, 18.392], [9.924, 2.412, 20.659], [7.39, 0.809, 12.448], [3.838, 7.126, 10.608], [8.53, 3.872, 15.604], [9.595, 7.664, 22.47], [7.202, 5.911, 20.466], [4.919, 4.236, 17.029], [3.318, 0.575, 18.024], [7.199, 9.414, 20.461], [2.267, 5.931, 18.292], [0.673, 0.649, 18.656], [6.097, 7.645, 18.812], [5.012, 7.793, 15.255], [7.203, 2.421, 20.464], [6.243, 6.008, 16.895], [10.07, 4.096, 17.122], [1.95, 5.908, 20.466], [3.201, 2.408, 22.052], [7.154, 7.665, 22.419], [7.365, 9.413, 18.393], [1.688, 4.08, 14.233], [8.45, 9.411, 22.044], [4.67, 9.407, 20.659], [0.536, 0.662, 20.944], [8.451, 2.41, 22.048], [6.058, 0.76, 18.735], [8.451, 5.911, 22.051], [3.199, 5.906, 22.054], [0.536, 7.661, 20.945], [4.344, 7.658, 22.476], [2.258, 2.209, 14.781], [4.349, 4.157, 22.478], [9.292, 2.051, 17.275], [5.785, 7.659, 20.948], [0.907, 7.652, 18.84], [4.673, 5.909, 20.665], [4.998, 0.761, 16.673], [1.902, 7.658, 22.421], [0.539, 4.162, 20.949], [8.622, 4.169, 18.582], [2.215, 9.399, 18.385], [9.595, 0.659, 22.47], [9.922, 9.412, 20.653], [3.477, 7.907, 18.191], [4.343, 0.653, 22.472], [1.953, 2.418, 20.465], [3.369, 4.089, 18.475], [8.931, 5.934, 16.77], [9.758, 7.586, 15.055], [8.683, 5.782, 14.671], [5.79, 4.161, 20.952], [6.086, 4.156, 18.773], [2.254, 2.477, 18.196], [0.83, 4.096, 18.832], [4.675, 2.411, 20.665], [1.949, 9.409, 20.462], [9.598, 4.159, 22.472], [5.784, 0.659, 20.946], [8.608, 7.715, 18.462], [10.148, 7.678, 17.052], [1.906, 4.161, 22.427], [1.177, 2.905, 16.617], [9.923, 5.911, 20.662], [1.422, 9.684, 15.359], [4.837, 0.114, 12.464], [6.033, 1.592, 14.446], [1.794, 6.492, 12.72], [5.029, 7.528, 12.891], [8.906, 4.177, 12.475], [1.207, 0.652, 15.124], [7.63, 4.423, 13.378], [2.146, 7.513, 11.101], [5.977, 7.424, 14.082], [6.343, 2.467, 16.769], [3.733, 8.871, 14.097], [6.894, 3.302, 14.711], [4.019, -0.119, 15.199], [8.783, 8.371, 14.12], [1.115, 9.136, 16.795], [5.014, 7.456, 17.058], [7.502, 7.332, 14.114], [5.545, 4.321, 15.079], [5.958, 9.419, 16.961]]}, "run_times": ["melt and quench of 2 cells with the learned potential PET-MAD, 64 runs (164 atoms): 2,217 to 6,527 s each on 4 vCPUs (AMD EPYC, Intel Xeon).", "r²SCAN relaxation, 128 runs (164 atoms): 104 to 839 s each on 16 vCPUs (AMD EPYC, Intel Xeon).", "HSE06 single point, 4 runs (164 atoms): 380 to 562 s each on 16 vCPUs (AMD EPYC)."]}